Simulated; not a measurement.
{"formula": "SiS2", "space_group": "P2_1/c", "property": "point defect", "of": {"defect": "As on Si's site", "site": ["Si", "4e", 0.1966, 0.1294, 0.6645]}, "method": {"name": "r²SCAN supercell at one k-point, searched from several starting structures in PBEsol, corrected for its size, and set against HSE06's band edges", "program": "VASP 6.6.1, with our DFT code for the band edges and the permittivity, and pydefect 0.10.1 for the correction"}, "notes": ["The remaining notes are on the crystal's structure and ground state.", "The gap in r²SCAN is typically 20 to 30% too narrow, by our tests."], "caution": "Some of these results are doubtful; see the notes after them.", "structure": {"cell": {"a": 7.39, "b": 7.52, "c": 15.081, "beta": 101.89}, "sites": [["Si", "4e", 0.0591, 0.1406, 0.3365], ["Si", "4e", 0.1966, 0.1294, 0.6645], ["Si", "4e", 0.3653, 0.1295, 0.0009], ["S", "4e", 0.0863, 0.611, 0.9036], ["S", "4e", 0.0894, 0.1276, 0.921], ["S", "4e", 0.2242, 0.6228, 0.2308], ["S", "4e", 0.2554, 0.1409, 0.2495], ["S", "4e", 0.4054, 0.1372, 0.5843], ["S", "4e", 0.4143, 0.6184, 0.5713]], "relaxed_in": "r²SCAN", "starting_structure": "a calculated one from the Materials Project"}, "values": {"host_band_gap_eV": 3.86, "stable_charges": [1, 0, -1], "transition_levels": [{"charges": "+1/0", "above_valence_band_eV": 1.69, "below_conduction_band_eV": 2.17}, {"charges": "0/-1", "above_valence_band_eV": 2.13, "below_conduction_band_eV": 1.73}], "formation_energy_with_fermi_level_at_valence_band_top_eV": {"+1": -0.6, "0": 1.08, "-1": 3.22}, "formation_energy_with_fermi_level_in_mid_gap_eV": 1.08, "growth_for_these_energies": {"favours_the_defect": "most", "chemical_potentials_from_elements_at_0_K_eV": {"As": -0.42, "Si": -2.23}, "in_equilibrium_with": ["elemental S", "solid As₂S₃ from the Materials Project"]}, "unpaired_electrons": {"+1": 0, "0": 1, "-1": 0}, "capture_of_a_carrier": {"charge_before": -1, "captures": "hole", "zero_phonon_line_eV": 2.13, "relaxation_energy_eV": 0.53, "mean_phonon_energy_meV": 37, "huang_rhys_factor": 14.3, "classical_barrier_to_nonradiative_capture_eV": 1.23, "emission_peak_if_radiative_eV": 1.61, "emission_width_at_300_K_eV": 0.42}}, "ground_state": {"method": "r²SCAN", "program": "our DFT code", "energy_above_hull_meV_per_atom": 18, "magnetic_order": "none"}, "notes_on_the_results": {"notes": ["Charges from +1 to −1 were calculated, in a supercell of 72 atoms whose images lie 10.5 Å apart. There, at one mean-value k-point, away from Γ, VASP relaxed 13 defect structures with PBEsol, and then, with r²SCAN, the best at each charge that the defect held. A relaxation stops, often at its first step in the second functional, once it is predicted to gain under 4 meV more in the first or 8 meV in the second, and that gain is counted. One that runs out of steps may have up to 50 meV left. The size correction (after Kumagai and Oba) uses a static permittivity of 5.5 to 6.4 by axis. Of three sites it is on the one that is lowest at a charge of +1, by 0.01 and 0.05 eV in PBEsol. Its other charges were started only there, and on another site its levels may differ.", "Aligned by the mean electrostatic potential, HSE06's valence-band top lies 0.46 eV below r²SCAN's, and its conduction-band bottom 0.20 eV above r²SCAN's, whose gap is 3.20 eV with the supercell's settings. Unless it is said below, a deep level stays put while those edges move, so its depth changes by that edge's shift.", "At a charge of +1, it has 4 S at 2.21 Å, where Si had 4 S at 2.14 Å. At a charge of 0, with one unpaired electron and 88% of the atoms' spin on three S and one As, it has 4 S at 2.25 to 2.37 Å, where Si had 4 S at 2.14 Å, and lies 0.3 Å off the site. At a charge of −1, it has 4 S at 2.28 to 2.51 Å, where Si had 4 S at 2.14 Å, and lies 0.6 Å off the site.", "At a charge of −1 the defect can capture a hole from the valence-band top, which frees 2.13 eV. The atoms then move, by 4.5 amu^½ Å in mass-weighted distance, and give 0.53 eV to phonons, so the emission peaks at 1.61 eV. Of that relaxation, 0.08 eV is the correction for the cell's size, mostly for the ions' polarisation beyond it. The motion and its forces are only those within the cell. By the forces that set off that motion, the phonons' mean energy is 37 meV, and so the Huang–Rhys factor is 14. That makes the band 0.33 eV wide at half its height in the cold, and 0.42 eV at 300 K. The two states' parabolas cross 1.2 eV up, which is the classical barrier to capture without light. Any error in HSE06's gap passes into these energies. Stiff modes rule the phonons' mean energy, so the Huang–Rhys factor is a lower bound. The hole is taken from its band's edge, though by this method it first traps itself in this crystal, by 0.19 eV, which would lower the zero-phonon line by as much. In our tests in GaN, this method's emission peaks were 0.15 to 0.9 eV too low.", "With the Fermi level less than 0.60 eV above the valence-band top, or less than 0.65 eV below the conduction-band bottom, its energy is below zero, so it would form until it had pushed the Fermi level back.", "Only the nearest neighbours are listed, so longer bonds may be left out. HSE06 often makes so wide a gap too narrow, by a few tenths of an eV or, in the widest, by over 2 eV, so levels may lie further from one edge or both than is given, and one just inside the true gap may be missed. The edges' error also passes into the formation energies of charged states, and of those with a shallow or localised carrier.", "The remaining notes are on the crystal's structure and ground state.", "The crystal lies 18 meV per atom above another structure of this formula, one built by analogy with a form of GeS₂, in space group P2_1/c too, whose strongest bonds, judged by their lengths, form layers.", "Another structure of this formula, a measured one (COD 1010272) in space group Ibam, whose strongest bonds, judged by their lengths, form chains, lies 16 meV per atom below the crystal."], "on_the_method": {"known_error": "Twenty donors' levels were 0.15 eV from measured ones on average, but the seven deeper than 0.1 eV were 0.4 off and the worst 1.4; formation energies were 0.5 eV off for Schottky and Frenkel pairs, nearly all in halides, and a like calculation of neutral oxygen vacancies was 0.8 eV off."}}, "run_times": {"this_property": ["Our DFT code, r²SCAN single point (36 atoms, 12 k-points): 10 s on 4 vCPUs (AMD EPYC).", "Our DFT code, HSE06 single point with band energies (36 atoms, 9 k-points, bands at 1 k-point): 1.7 min on 32 vCPUs (AMD EPYC).", "Our DFT code, r²SCAN single point with band energies (36 atoms, 24 k-points, bands at 4 k-points): 14 s on 16 vCPUs (AMD EPYC).", "Our DFT code, r²SCAN DFPT Γ-point phonons, permittivity and Born charges with their ground state (36 atoms, 12 k-points, further k-points of its own for the field's response): 2.0 min on 16 vCPUs (AMD EPYC).", "pydefect, finite-size charge corrections, 13 runs: 2 to 3 s each on 4 vCPUs (AMD EPYC), summing to 33 s.", "Its runs, timed or not, include those on the perfect crystal, and any on an element, but not those behind its hull of competing phases."]}}